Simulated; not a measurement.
{"material": "amorphous SiO₂/largely crystalline HfO₂ with an oxide layer of 50% Bi and 50% Zr", "family": "dipole layers between amorphous silica and largely crystalline hafnia", "design": {"dopant": "Bi", "codopant": "Zr", "share": 50}, "added_cations_1e14_per_cm2": {"Bi": 3.63, "Zr": 3.63}, "method": "Learned potentials made this structure. NEP89 quenched the two films, and PET-MAD relaxed them, and then, with every mass set to 25 u, melted the middle of the stack at 5000 K, held it at 3200 K for 4.5 ps, cooled it to 1400 K in 9 ps and then to 100 K, and relaxed it. r²SCAN at 500 eV (PAW, Γ point, dipole correction) then relaxed it for up to 12 steps, towards 0.12 eV/Å. Atoms tagged 0 stayed where the potentials put them, and those tagged 2 moved as one body. The undoped stacks' and crystalline oxides' values were calculated beforehand in the DFT code, with the same PAW files. A threshold shift is the vacuum step of a blank, which is the same stack with a layer of HfO₂, less this stack's.", "check_against_measurements": "This method missed its check: for six elements, differences between mean shifts were 0.32 V off, where 0.25 was allowed and predicting no change gives 0.44. That supports a large change's direction, and not its size. The other quantities are unchecked. No measured shift was compared for Bi. No measured shift was compared for Zr.", "limits": "There is no silicon channel, gate metal or fixed charge, and the layer was put at the interface by hand. The potentials have no explicit long-range electrostatics. PET-MAD's energies favour large dipoles more than r²SCAN's do, so it probably exaggerates differences between layers. The slab's free faces can set its gap. The melt's height is fixed by an assumed volume for each oxide, which the added thickness mostly repeats.", "note": "This is one small glass. Its step scatters from glass to glass by 0.6 to 1.2 V, depending on the layer, so only the mean of many is a prediction. A state's shares are as the DFT code divides it among the atoms, and another division would give other shares.", "zero_of_the_shifts": "The blank only adds HfO₂ to HfO₂, which should shift nothing, yet its vacuum step lies 0.26 ± 0.05 V from that of the stack with no layer, for an unknown cause. So the zero of these shifts is unsure by about that much, and those from the blank were mostly more negative than the measured ones.", "threshold_shift_of_all_cells_V": {"mean": -0.333, "standard_error": 0.068, "cells": 127, "mean_from_the_stack_with_no_layer": -0.069}, "r2SCAN": {"vacuum_step_hafnia_less_silica_eV": -2.006, "slab_gap_eV": 3.711, "highest_filled_state_shares": {"Si": 0.04, "O": 0.95, "Hf": 0.0, "Bi": 0.0, "Zr": 0.01}, "lowest_empty_state_shares": {"Si": 0.01, "O": 0.42, "Hf": 0.04, "Bi": 0.44, "Zr": 0.09}, "threshold_shift_V": -0.076, "largest_force_left_eV_per_angstrom": 0.068, "dopants": {"Bi": {"effective_coordination_number": 3.61, "oxygen_bond_angstrom": 2.204, "share_of_its_oxygens_on_Si": 0.33, "share_of_its_oxygens_on_Hf": 0.67}, "Zr": {"effective_coordination_number": 4.79, "oxygen_bond_angstrom": 2.05, "share_of_its_oxygens_on_Si": 0.47, "share_of_its_oxygens_on_Hf": 0.42}}, "Si_O_Si_bridges": 40, "oxygens_on_one_Si": 16, "O_O_bonds": 0}, "structure_from_the_learned_potentials": {"cell_angstrom": [10.5, 10.5, 29.0], "elements": "Si Si Si O O Si O Si O O O O O Si O Si O Si O O O Si O O Si O O O O O Si Si Si O Si Si O Si O O O O Si O Si O O O O O Si Si O O O Si Si O O O Si O O Si O O O O O O O O Hf O O O Hf O O O O O O O O O O O Hf Hf O O O O Hf O Hf Hf Hf Hf Hf O O O O Hf O Hf O Hf Hf O O O O Hf O O Hf O Hf Hf Hf O O Hf Hf O Hf Hf O O O O Hf O O O O O O O O O O O O O Bi O Zr O Zr O Bi O Bi O O O O O Zr Zr O Bi", "tags": "1000001001111010101000100000111111001100000110100011111111101111011010001222122122122221111112211121212112121222112111222112211122122121112212211111111111111111111111", "positions_angstrom": [[8.742, 9.415, 14.802], [4.351, 6.326, 8.652], [2.448, 8.462, 7.804], [2.838, 4.144, 5.963], [7.627, 9.33, 5.106], [5.653, 1.527, 7.553], [4.873, 0.974, 8.856], [7.677, 0.293, 5.8], [6.146, 0.677, 6.234], [4.806, 6.477, 14.218], [8.73, 7.793, 15.003], [4.026, 6.268, 10.227], [10.237, 9.966, 15.156], [7.079, 5.138, 5.906], [5.616, 1.128, 16.337], [1.261, 4.443, 6.213], [2.3, 4.363, 10.034], [0.442, 7.311, 6.154], [2.937, 0.272, 10.559], [1.574, 8.473, 6.42], [0.241, 3.421, 5.412], [9.214, 2.897, 5.728], [8.715, 6.518, 12.592], [8.537, 1.519, 5.069], [8.112, 7.9, 5.736], [5.745, 7.101, 8.494], [7.882, 7.853, 7.357], [10.353, 6.924, 7.605], [2.313, 1.983, 8.647], [10.468, 10.14, 11.285], [0.007, 7.663, 9.075], [9.231, 10.132, 10.216], [5.652, 5.207, 14.801], [10.332, 6.685, 10.373], [7.291, 6.694, 8.346], [4.309, 4.074, 6.642], [7.741, 10.106, 10.827], [7.175, 1.072, 15.839], [3.362, 9.729, 8.151], [4.557, 2.524, 6.954], [8.149, 4.062, 5.344], [8.451, 0.153, 7.218], [8.473, 1.536, 8.086], [9.464, 8.875, 9.23], [3.288, 0.655, 9.037], [7.405, 5.312, 7.498], [1.485, 8.301, 9.106], [3.285, 7.091, 7.718], [7.002, 2.208, 8.156], [9.685, 7.836, 5.301], [8.607, 6.382, 14.237], [8.937, 6.117, 10.995], [7.844, 6.579, 9.873], [8.161, 9.77, 13.371], [2.285, 5.15, 15.136], [9.852, 3.233, 11.344], [4.714, 2.971, 12.795], [9.231, 1.046, 9.4], [2.541, 5.932, 12.284], [4.376, 4.826, 8.076], [3.254, 5.118, 11.074], [7.249, 5.614, 14.694], [5.054, 4.773, 16.24], [1.476, 3.377, 9.067], [0.984, 4.418, 7.833], [0.273, 2.906, 10.058], [5.523, 1.694, 12.237], [9.368, 2.627, 7.326], [8.385, 1.872, 16.575], [7.318, 6.586, 5.171], [1.026, 5.926, 5.576], [5.529, 4.662, 5.716], [1.322, 9.962, 19.652], [3.819, 6.446, 22.108], [6.307, 1.2, 23.867], [3.82, 9.945, 22.11], [6.322, 3.062, 19.886], [6.349, 6.446, 21.91], [1.102, 6.442, 21.932], [5.108, 4.749, 20.118], [6.306, 4.697, 23.865], [3.507, 1.192, 23.928], [5.512, 1.191, 20.304], [8.746, 8.194, 23.931], [1.061, 4.692, 23.888], [6.306, 8.202, 23.86], [9.076, 2.939, 22.116], [0.026, 3.03, 18.348], [6.348, 9.858, 19.822], [3.883, 8.166, 18.317], [5.091, 8.187, 20.23], [7.998, 6.194, 18.295], [5.162, 6.549, 18.248], [6.348, 9.953, 21.906], [2.358, 6.443, 23.511], [9.832, 5.491, 14.943], [0.955, 6.208, 16.272], [9.064, 4.569, 18.928], [10.194, 1.191, 22.411], [9.337, 1.335, 18.264], [7.599, 9.944, 23.495], [2.457, 8.072, 19.778], [1.103, 9.944, 21.93], [2.961, 0.734, 15.864], [10.471, 4.745, 20.356], [2.358, 2.942, 23.511], [7.645, 9.973, 15.915], [10.191, 4.691, 22.413], [2.606, 9.882, 18.035], [7.599, 6.444, 23.498], [2.358, 9.943, 23.512], [9.076, 9.942, 22.114], [10.45, 8.234, 20.049], [5.074, 9.889, 18.252], [6.351, 2.942, 21.908], [1.368, 2.902, 19.828], [0.616, 2.584, 15.364], [7.618, 4.766, 20.319], [7.599, 2.94, 23.497], [3.506, 8.193, 23.927], [4.938, 4.696, 22.392], [4.113, 4.726, 18.068], [6.524, 6.442, 19.782], [1.103, 2.937, 21.929], [3.822, 2.944, 22.112], [1.363, 6.334, 19.585], [3.935, 1.189, 17.787], [2.628, 6.294, 17.754], [4.936, 8.197, 22.389], [4.939, 1.195, 22.391], [3.591, 8.514, 16.108], [1.062, 8.194, 23.888], [8.745, 4.69, 23.929], [0.064, 5.748, 18.07], [10.192, 8.193, 22.413], [8.04, 2.763, 18.974], [0.018, 1.141, 20.238], [8.01, 10.469, 18.887], [1.063, 1.195, 23.888], [8.749, 1.19, 23.93], [0.24, 3.446, 12.694], [9.076, 6.443, 22.119], [3.505, 4.695, 23.926], [7.584, 8.172, 19.971], [4.269, 3.979, 11.61], [0.197, 10.364, 17.938], [5.055, 2.865, 18.361], [5.556, 3.901, 13.832], [9.418, 3.238, 14.39], [0.729, 7.982, 17.308], [1.398, 9.465, 16.233], [2.927, 3.068, 17.216], [7.359, 0.841, 12.353], [2.987, 9.106, 13.341], [9.011, 8.277, 18.366], [8.763, 2.135, 11.869], [4.454, 10.002, 14.874], [8.934, 4.514, 10.98], [3.393, 2.423, 13.6], [2.596, 1.359, 19.492], [7.31, 1.586, 14.319], [1.332, 7.66, 14.933], [2.942, 7.028, 13.856], [2.464, 3.1, 15.27], [2.483, 4.585, 19.615], [1.732, 0.245, 12.205]]}, "structure_after_r2SCAN": {"cell_angstrom": [10.5, 10.5, 29.0], "elements": "Si Si Si O O Si O Si O O O O O Si O Si O Si O O O Si O O Si O O O O O Si Si Si O Si Si O Si O O O O Si O Si O O O O O Si Si O O O Si Si O O O Si O O Si O O O O O O O O Hf O O O Hf O O O O O O O O O O O Hf Hf O O O O Hf O Hf Hf Hf Hf Hf O O O O Hf O Hf O Hf Hf O O O O Hf O O Hf O Hf Hf Hf O O Hf Hf O Hf Hf O O O O Hf O O O O O O O O O O O O O Bi O Zr O Zr O Bi O Bi O O O O O Zr Zr O Bi", "tags": "1000001001111010101000100000111111001100000110100011111111101111011010001222122122122221111112211121212112121222112111222112211122122121112212211111111111111111111111", "positions_angstrom": [[8.632, 9.414, 14.633], [4.351, 6.326, 8.652], [2.448, 8.462, 7.804], [2.838, 4.144, 5.963], [7.627, 9.33, 5.106], [5.653, 1.527, 7.553], [4.878, 0.969, 8.858], [7.677, 0.293, 5.8], [6.146, 0.677, 6.234], [4.719, 6.477, 14.039], [8.677, 7.799, 14.902], [4.002, 6.308, 10.218], [10.125, 10.004, 14.922], [7.079, 5.138, 5.906], [5.53, 1.167, 16.168], [1.261, 4.443, 6.213], [2.273, 4.378, 9.994], [0.442, 7.311, 6.154], [2.899, 0.289, 10.536], [1.574, 8.473, 6.42], [0.241, 3.421, 5.412], [9.214, 2.897, 5.728], [8.671, 6.444, 12.54], [8.537, 1.519, 5.069], [8.112, 7.9, 5.736], [5.745, 7.101, 8.494], [7.882, 7.853, 7.357], [10.353, 6.924, 7.605], [2.333, 1.988, 8.606], [10.405, 10.075, 11.286], [0.019, 7.658, 9.066], [9.221, 10.113, 10.162], [5.566, 5.223, 14.652], [10.331, 6.69, 10.369], [7.291, 6.694, 8.346], [4.309, 4.074, 6.642], [7.7, 10.105, 10.69], [7.082, 1.072, 15.673], [3.362, 9.729, 8.151], [4.557, 2.524, 6.954], [8.149, 4.062, 5.344], [8.451, 0.153, 7.218], [8.473, 1.536, 8.086], [9.479, 8.872, 9.175], [3.288, 0.658, 9.019], [7.405, 5.312, 7.498], [1.497, 8.292, 9.112], [3.285, 7.091, 7.718], [7.002, 2.208, 8.156], [9.685, 7.836, 5.301], [8.528, 6.368, 14.174], [8.937, 6.083, 10.949], [7.84, 6.589, 9.865], [7.978, 9.696, 13.217], [2.165, 5.192, 14.994], [9.867, 3.23, 11.288], [4.705, 2.99, 12.673], [9.26, 1.046, 9.382], [2.447, 5.932, 12.204], [4.376, 4.826, 8.076], [3.22, 5.142, 11.02], [7.153, 5.656, 14.646], [4.911, 4.777, 16.057], [1.485, 3.361, 9.038], [0.984, 4.418, 7.833], [0.321, 2.842, 10.048], [5.494, 1.727, 12.063], [9.368, 2.627, 7.326], [8.295, 1.896, 16.374], [7.318, 6.586, 5.171], [1.026, 5.926, 5.576], [5.529, 4.662, 5.716], [1.212, 10.018, 19.417], [3.701, 6.501, 21.87], [6.188, 1.255, 23.629], [3.701, 10.001, 21.872], [6.204, 3.111, 19.652], [6.23, 6.502, 21.672], [0.983, 6.497, 21.693], [4.988, 4.801, 19.893], [6.187, 4.753, 23.626], [3.388, 1.248, 23.69], [5.383, 1.238, 20.06], [8.628, 8.249, 23.692], [0.942, 4.748, 23.649], [6.188, 8.258, 23.622], [8.957, 2.994, 21.878], [-0.093, 3.108, 18.111], [6.229, 9.912, 19.584], [3.76, 8.208, 18.088], [4.974, 8.236, 19.994], [7.85, 6.244, 18.064], [5.026, 6.587, 18.024], [6.23, 10.008, 21.668], [2.24, 6.499, 23.273], [9.73, 5.473, 14.892], [0.846, 6.281, 16.109], [8.931, 4.631, 18.702], [10.075, 1.246, 22.172], [9.235, 1.394, 18.077], [7.481, 10.0, 23.257], [2.338, 8.14, 19.561], [0.984, 10.0, 21.692], [2.878, 0.74, 15.653], [10.343, 4.792, 20.128], [2.239, 2.997, 23.272], [7.555, 9.977, 15.769], [10.072, 4.746, 22.175], [2.508, 9.948, 17.82], [7.48, 6.499, 23.259], [2.239, 9.999, 23.273], [8.957, 9.997, 21.876], [10.319, 8.282, 19.833], [4.972, 9.909, 18.007], [6.232, 2.998, 21.67], [1.248, 2.964, 19.59], [0.532, 2.521, 15.192], [7.495, 4.818, 20.095], [7.48, 2.996, 23.259], [3.388, 8.249, 23.689], [4.819, 4.751, 22.153], [3.975, 4.771, 17.878], [6.397, 6.496, 19.546], [0.985, 2.993, 21.69], [3.703, 3.0, 21.874], [1.231, 6.411, 19.384], [3.829, 1.228, 17.576], [2.501, 6.335, 17.561], [4.818, 8.252, 22.151], [4.82, 1.251, 22.152], [3.485, 8.53, 15.889], [0.944, 8.25, 23.65], [8.626, 4.746, 23.69], [-0.088, 5.86, 17.89], [10.073, 8.249, 22.175], [7.906, 2.828, 18.722], [-0.114, 1.21, 20.003], [7.899, 10.536, 18.691], [0.944, 1.25, 23.65], [8.63, 1.245, 23.691], [0.227, 3.525, 12.635], [8.958, 6.498, 21.88], [3.387, 4.75, 23.688], [7.466, 8.224, 19.728], [4.262, 4.026, 11.521], [0.092, 10.43, 17.703], [4.917, 2.916, 18.155], [5.572, 3.901, 13.703], [9.329, 3.218, 14.262], [0.68, 8.06, 17.155], [1.292, 9.534, 16.018], [2.787, 3.084, 17.015], [7.301, 0.836, 12.199], [2.877, 9.163, 13.208], [8.891, 8.315, 18.128], [8.797, 2.118, 11.851], [4.382, 10.025, 14.675], [8.941, 4.481, 10.853], [3.382, 2.442, 13.47], [2.464, 1.4, 19.294], [7.221, 1.554, 14.149], [1.21, 7.71, 14.763], [2.854, 7.064, 13.731], [2.349, 3.148, 15.07], [2.351, 4.64, 19.405], [1.647, 0.302, 12.146]]}, "run_times": ["melt and quench of 2 cells with the learned potential PET-MAD, 64 runs (166 atoms): 2,964 to 5,564 s each on 4 vCPUs (AMD EPYC).", "r²SCAN relaxation, 128 runs (166 atoms): 110 to 725 s each on 16 vCPUs (AMD EPYC, Intel Xeon).", "HSE06 single point, 4 runs (166 atoms): 494 to 808 s each on 16 vCPUs (AMD EPYC, Intel Xeon)."]}